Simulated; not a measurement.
{"formula": "MgSeO3·6H2O", "space_group": "R3", "property": "relaxed structure and formation energy", "method": {"name": "r²SCAN+rVV10", "program": "dft", "known_error": "On molecular and organic crystals with hydrogen in our tests, none with a Hubbard U, it put 14 formation energies 0.1 eV per atom below their measured enthalpies, and made volumes 5% too small, on average. Its competing phases and elements may have used any of our builds. Put on one zero, their energies agreed within 0.13 meV per atom in nine of ten, but about one magnetic run in fifty ended in another state."}, "notes": ["A learned potential took the relaxation's first steps, and DFT finished it. No distortion of lower symmetry was looked for, except any that an order of spins or orbitals brings, so the crystal may be unstable against one.", "The hull is built from a list of measured and predicted phases of these elements, in the same method. Most of those were relaxed by a learned potential and then loosely by DFT, which in a few left the potential's cell as it was.", "The formation energy leaves out zero-point energy, which matters with so much hydrogen.", "The cohesive energy is relative to free atoms, and not to free molecules.", "A label such as H1 counts that element's sites, in the structure's order.", "The formation energy is relative to hcp Mg, H₂ molecules, trigonal Se and O₂ molecules.", "In a crystal of molecules, the gap in r²SCAN+rVV10 was typically 35 to 45% narrower than by G₀W₀ in our tests."], "caution": "Some of these results are doubtful; see the notes after them.", "structure": {"cell": {"a": 8.878, "c": 8.691}, "sites": [["Mg", "3a", 0, 0, -0.0031], ["H", "9b", 0.0204, 0.4148, 0.7899], ["H", "9b", 0.0214, 0.1794, 0.2558], ["H", "9b", 0.0318, 0.5543, 0.5031], ["H", "9b", 0.1284, 0.7619, 0.4991], ["Se", "3a", 0, 0, 0.5311], ["O", "9b", 0.0059, 0.8093, 0.8686], ["O", "9b", 0.0536, 0.1912, 0.4408], ["O", "9b", 0.1472, 0.4776, 0.8111]], "relaxed_in": "r²SCAN+rVV10", "before_relaxation": {"source": "a calculated one from the Materials Project", "space_group": "R3", "cell": {"a": 8.977, "c": 9.064}, "sites": [["Mg", "3a", 0, 0, 0], ["H", "9b", 0.0207, 0.4107, 0.7872], ["H", "9b", 0.0242, 0.1833, 0.2519], ["H", "9b", 0.0342, 0.5587, 0.5088], ["H", "9b", 0.1339, 0.7657, 0.4991], ["Se", "3a", 0, 0, 0.5174], ["O", "9b", 0.0016, 0.8071, 0.8738], ["O", "9b", 0.0543, 0.1934, 0.4312], ["O", "9b", 0.1468, 0.4745, 0.8113]]}}, "values": {"formation_energy_eV_per_atom": -1.248, "energy_above_hull_meV_per_atom": 0, "cohesive_energy_eV_per_atom": 3.78, "band_gap_eV": 5.53, "gap_is_direct": false, "least_direct_gap_eV": 5.61, "density_g_per_cm3": 2.18, "volume_Å3_per_atom": 8.6, "magnetic_order": "none", "dimensions_of_bonding": 0, "is_polar": true, "nearest_neighbours_Å": {"H–O": 0.98, "Se–O": 1.71, "Mg–O": 2.05}, "neighbours": {"Mg": "6 O (3 at 2.05 and 3 at 2.10 Å) [MgO₆ octahedron, angles 87 to 93°]", "H1, H2 and H4": "1 O at 0.99 to 1.00 Å, facing 1 O at 1.63 to 1.68 Å (O–H···O 170 to 174°)", "H3": "1 O at 0.98 Å, facing 1 O at 1.79 Å (O–H···O 167°)", "Se": "3 O at 1.71 Å [SeO₃ trigonal pyramid]", "O1 and O3": "2 H at 0.98 to 1.00 Å (103 to 109° apart) and 1 Mg at 2.05 to 2.10 Å", "O2": "1 H at 1.63 Å (bonded to another atom) and 1 Se at 1.71 Å"}, "lowest_mixture_of_other_formulas": [{"formula": "H2O", "space_group": "R-3", "share_of_atoms": 0.522, "formation_energy_eV_per_atom": -1.067, "structure_is_from": "the Materials Project"}, {"formula": "MgSeO3·2H2O", "space_group": "P2_1/c", "share_of_atoms": 0.478, "formation_energy_eV_per_atom": -1.436, "structure_is_from": "the Materials Project"}], "energy_above_that_mixture_meV_per_atom": -5}, "measured": ["Measured: density 2.09 g/cm³ (hexagonal, 298 K).", "Measured: density 2.09 g/cm³.", "Measured: formation enthalpy -2707.2 kJ/mol for MgSeO3(H2O)6 (single crystal, 298.15 K, solution calorimetry).", "Measured: formation enthalpy -2704.4 kJ/mol for MgSeO3(H2O)6 (298 K)."], "notes_on_the_results": {"notes": ["The strongest bonds, judged by their lengths, form separate MgO₆H₁₂ and SeO₃ groups, and the shortest contact between those is H–O at 1.63 Å. Between atoms other than H it is O–O at 2.62 Å.", "Learned potentials relaxed some other structures of this formula and put them higher, and DFT didn't calculate them, so one may still be lower.", "No moments survive from a start with parallel spins.", "The band gap is indirect, from the zone-boundary point k = (0.5, 0, 0.5) to the zone-boundary point k = (0.5, 0.5, 0). The least direct gap lies at the zone-boundary point k = (0.5, 0.5, 0). Here k is in the reciprocal axes of the conventional cell."]}, "run_times": {"relaxation_and_ground_state": ["r²SCAN+rVV10 single point (23 atoms, 54 k-points, spin-polarised): 7 s on 16 vCPUs (AMD EPYC).", "r²SCAN+rVV10 relaxation, 2 runs (23 atoms): 12 s (250 k-points, 2 steps) and 13 s (54 k-points, 8 steps) on 16 vCPUs (AMD EPYC).", "r²SCAN+rVV10 single point with band energies, 2 runs (23 atoms, 54 k-points): 10 s (bands at 72 k-points) and 12 s (bands at 88 k-points) on 16 vCPUs.", "r²SCAN+rVV10 single point with band energies (23 atoms, 54 k-points, bands at 15 k-points): 10 s on 4 vCPUs (AMD EPYC).", "Together these used 15 vCPU-minutes."]}}